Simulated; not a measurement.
{"formula": "BaPdSi", "space_group": "P2_13", "property": "electron–phonon coupling and superconductivity", "method": {"name": "Harmonic phonons and their coupling to the electrons by linear response in r²SCAN, without spin–orbit coupling, and then the isotropic Eliashberg equations, with an assumed μ* of 0.13, the conventional value (arXiv:cond-mat/9604124), which we take at the phonons' root mean square energy", "program": "dft", "known_error": "In our tests on 39 superconductors it gave 0.3 to 5.5 times the measured transition temperature, and typically 1.3 times, on 20 its λ was typically 1.5 times the value inferred from experiment, and a few metals that hardly superconduct, or don't, got transitions of up to 12 K."}, "notes": ["The mesh of phonons stands for a supercell 12 Å wide. The electrons' smearing of 0.4 eV, with which the phonons were calculated, can hide a weak charge-density wave. For the sums over the Fermi surface, the phonons and their coupling were interpolated onto a much denser mesh.", "With an eighth of the points on the mesh for the Fermi surface, λ comes out within 1%. The full mesh's density of states is within 3% of the converged one. The phonons' own mesh wasn't refined. At q = (0.5, 0, 0) and q = (0.5, 0.5, 0.5) in the reciprocal axes of the cell that is given, where a distortion would double the primitive cell, the phonons are merely interpolated, so an instability there could be missed.", "A transition temperature of zero means that none was found down to 0.1 K."], "caution": "The crystal's structure or ground state is in some doubt; see the notes after the results.", "structure": {"cell": {"a": 6.702}, "sites": [["Ba", "4a", 0.1132, 0.1132, 0.1132], ["Pd", "4a", 0.845, 0.845, 0.845], ["Si", "4a", 0.4047, 0.4047, 0.4047]], "relaxed_in": "r²SCAN", "starting_structure": "a calculated one from the Materials Project"}, "values": {"electron_phonon_coupling_lambda": 0.18, "lambda_by_the_element_that_moves": {"Ba": 0.06, "Pd": 0.05, "Si": 0.07}, "three_lowest_branches_share_of_lambda_percent": 13, "most_strongly_coupled_share_of_the_zone_that_gives_half_of_lambda_percent": 40, "superconducting_temperature_K": 0.0, "superconducting_temperature_at_other_mu_star_K": {"0.10": 0, "0.16": 0}, "superconducting_temperature_anisotropic_K": 0.0, "sommerfeld_coefficient_with_phonon_enhancement_mJ_per_K2_per_mol_of_formula_units": 1.8, "states_of_both_spins_at_fermi_level_per_eV_per_atom": 0.22, "plasma_energy_eV": 2.2, "root_mean_square_fermi_speed_1e6_m_per_s": 0.47, "coupling_weighted_logarithmic_mean_phonon_energy_meV": 16, "coupling_weighted_root_mean_square_phonon_energy_meV": 22, "lambda_times_mean_square_phonon_energy_meV2": 86, "phonon_energy_below_which_half_of_lambda_lies_meV": 15, "highest_phonon_energy_meV": 40}, "ground_state": {"method": "r²SCAN", "program": "dft", "energy_above_hull_meV_per_atom": 0, "magnetic_order": "none"}, "notes_on_the_results": {"notes": ["The remaining notes are on the crystal's structure and ground state.", "Learned potentials relaxed some other structures of this formula and put them higher, and DFT didn't calculate them, so one may still be lower."]}, "run_times": {"this_property": ["r²SCAN single point, 2 runs (12 atoms): 19 s (32 k-points) and 45 s (432 k-points) on 4 vCPUs.", "r²SCAN relaxation (12 atoms, 128 k-points, 2 steps): 18 s on 4 vCPUs (Intel Xeon Platinum 8375C).", "r²SCAN DFPT electron–phonon coupling with its ground state, Boltzmann resistivity and Eliashberg equations (12 atoms, 108 k-points, 4-point q-mesh, 2,048-point fine k- and q-mesh): 39 min on 60 vCPUs (Intel Xeon).", "Together these used 39 vCPU-hours."]}}